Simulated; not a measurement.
{"subject": "Diffusion of one Ag adatom on monolayer h-BN", "series": ["Adatoms on monolayer h-BN, in which the adatom changes", "Ag adatoms on free-standing monolayers, in which the monolayer changes"], "substrate": "The cell has B₂₅N₂₅ and one adatom, in 12.50 × 12.50 Å at 60°, and is 15.5 Å high. The sheet is free-standing, with no atom held, and its unstrained r²SCAN+rVV10 lattice constant is 2.499 Å. The clean slab was relaxed in each semilocal method, also from one random shake, which found nothing lower by over 0.02 eV.", "method": {"r²SCAN+rVV10": "Plane-wave PAW in our DFT code, with a cutoff of 510 eV (the middle of a smooth one), 2 × 2 k-points centred on Γ, Gaussian smearing of 0.01 eV extrapolated to zero, and a dipole correction. Spin is collinear, with a free moment. Each site and saddle is converged to 0.03 eV/Å on DFT's own forces, and each saddle's DFT curvature along its path is negative or nearly zero, unless a doubt says otherwise. Forces had an SCF tolerance of 1e-6 eV an atom, which is looser than the default. Each energy had the default, and the program's search for lower electronic states.", "rev-vdW-DF2": "Converged in the same way at its own lattice constant (+0.4%), with a cutoff of 510 eV. r²SCAN+rVV10's points didn't give its barriers, so it had a search of its own, from those paths.", "PBEsol": "Converged in the same way at its own lattice constant (+0.2%), with a cutoff of 510 eV. r²SCAN+rVV10's points didn't give its barriers, so it had a search of its own, from those paths.", "HSE06+D3(BJ)": "Single points on r²SCAN+rVV10's structures, at 510 eV, with the search for lower electronic states. D3 has its published weights, under which its coefficients can jump along a path, so the barriers are HSE06's without it. Only each route's highest saddle was repeated.", "search": "The learned potential PET-MAD-S v1.6.0 and then PET-OMat-S v1.0.0, corrected to this case's 44 r²SCAN+rVV10 points, proposed the structures. From 6 unlike places it found 3 sites and traced 2 paths between sites. Exchange with the surface's atoms isn't covered. Every energy here is DFT's, but which sites a saddle joins, and the stability of each point in other directions, rest on that corrected potential.", "left_out": "The energies have no zero-point or thermal part, and no spin–orbit coupling. The cell is neutral, and the surface has no defects but those named."}, "known_errors": ["Against 87 measured barriers on flat faces, mostly of metals, r²SCAN+rVV10's median error is 26% (0.08 eV), more often too high than too low, which misses our mark of 20%. Between cases that share an adatom or a substrate and differ by over 0.1 eV, it has the right order in 169 of 186 pairs, with a mean error of 47% of the mean difference. The measurements have errors too, and those of different laboratories sometimes differ severalfold. Only 9 of them aren't on metals (Ge(001), Si(001), TiO2(110), graphene), and there the median error is 31% (0.09 eV), or 26% in PBEsol.", "Against 26 measured adsorption energies of metal atoms, nearly all on metals, r²SCAN+rVV10's median error is 26% (0.53 eV; always guessing the measured median gives 15%), and it binds too strongly in 21. That misses our mark of 10%.", "A harder search from other starts, begun on another potential, was made for 10 random cases of this sort. It changed 1 of 8 barriers by over 0.03 eV (+0.03 eV), and 1 more had a value in only one of the searches. Rearranged structures are only met by chance, and it met one over 0.1 eV below the usual search's lowest in none of those cases. In one its lowest site was 0.4 eV (15%) higher.", "In 5 random cases on sheets, a wider cell changed barriers by a mean of 0.01 eV (2% of their mean size) and at most 0.02 eV, and adsorption energies by a mean of 0.03 eV (1% of their mean size) and at most 0.08 eV. In 1 case the larger cell gave no barrier."], "meanings": "An adsorption energy is from the clean slab and the free atom, and is negative where the atom binds. A barrier for hopping is the highest saddle on the lowest route that was found from the adatom's lowest site to a copy of it, less that site's energy. A structure counts as rearranged, and not as a site, if an atom of the slab has left its place, or if the adatom lies over 2 Å below where it would touch the slab from above (by covalent radii).", "doubts": ["Some of these results are doubtful; see the notes after them."], "energies_eV": {"barrier for hopping, in the easiest direction": {"r²SCAN+rVV10": 0.005, "rev-vdW-DF2": 0.003, "PBEsol": 0.011}, "adsorption energy": {"r²SCAN+rVV10": -0.294, "rev-vdW-DF2": -0.192, "PBEsol": -0.139, "HSE06+D3(BJ)": -0.244}}, "not_found": ["HSE06 has no barrier for hopping in the easiest direction, as it puts the saddle's structure 0.002 eV below the site's."], "agreement_between_methods": ["The barrier for hopping spans 0.008 eV among these 3 methods.", "The adsorption energy spans 0.155 eV among these 4 methods, or 71% of their mean size.", "They agree on the sign of each energy that more than one of them gives."], "second_code": "r²SCAN+rVV10 single points in VASP, on our DFT code's structures in that functional, at 600 eV and with its own PAW datasets, put the barrier for hopping in the easiest direction at 0.006 eV. That is +0.001 eV from our DFT code's, and VASP's largest force on a free atom is 0.03 eV/Å.", "rates_per_second": {"about": "At 25, 100, 250 and 400 °C, for crossing one copy of that saddle from the site that its barrier counts from, by transition-state theory with no tunnelling or recrossing. The prefactors haven't been checked against measurements, and an error of 0.1 eV in a barrier changes a rate 49-fold at 25 °C and 5.6-fold at 400 °C.", "hopping, in the easiest direction": {"prefactor": "6.2e12, 7.8e12, 1.1e13, 1.4e13 (assumed to be kT/h, so these rates may be tenfold off or more)", "note": "The barrier is under 3 kT from 25 °C in r²SCAN+rVV10, rev-vdW-DF2 and PBEsol. The motion is then no longer by separate hops, and the rate is only a scale.", "r²SCAN+rVV10": "5.1e12, 6.7e12, 9.8e12, 1.3e13", "rev-vdW-DF2": "5.5e12, 7.1e12, 1.0e13, 1.3e13", "PBEsol": "4.0e12, 5.5e12, 8.5e12, 1.2e13", "fastest_over_slowest": "1.4, 1.3, 1.2, 1.1"}}, "routes_in_r²SCAN+rVV10": {"barrier for hopping, in the easiest direction": "Routes of this height span the whole plane. On the corrected potential one of them has 3 moves, of 0.9, 1.0 and 0.8 Å, and advances by (1.2, -2.2) Å."}, "sites_and_saddles_in_r²SCAN+rVV10": {"lowest site": {"place": "the site above N", "nearest_neighbours_A": "1 N at 2.73, 1 B at 3.08, 1 B at 3.09, 1 B at 3.10", "height_over_the_clean_slab's_outermost_atom_A": 2.72, "most_displaced_atom_of_the_slab": "N, by 0.01 Å", "adatom's_Bader_charge_e": 0.0, "adatom's_Hirshfeld_moment_muB": 0.85, "cell's_moment_muB": 1.0, "highest_filled_and_lowest_empty_level_at_the_sampled_k_points_from_the_vacuum_eV": {"r²SCAN+rVV10": [-4.59, -3.3], "HSE06+D3(BJ)": [-4.55, -2.96]}, "atoms_around_the_adatom_A": "Ag 0.00 0.00 0.00; N -0.03 0.00 -2.73; B 1.23 -0.72 -2.73; B -0.03 1.45 -2.73; B -1.28 -0.72 -2.73; N 2.47 0.00 -2.73; N 1.22 -2.16 -2.73; N 1.22 2.17 -2.73; N -1.28 -2.16 -2.72; N -1.28 2.17 -2.73; N -2.53 0.00 -2.72; B 2.47 1.45 -2.72; B -0.03 -2.88 -2.72; B -2.53 1.45 -2.72"}, "saddle of the hop": {"energy_over_the_lowest_site_eV": 0.005, "place": "0.3 Å from the site above B", "nearest_neighbours_A": "1 B at 2.75, 1 N at 3.03, 1 N at 3.06", "height_over_the_clean_slab's_outermost_atom_A": 2.72, "most_displaced_atom_of_the_slab": "N, by 0.02 Å", "adatom's_Bader_charge_e": 0.01, "adatom's_Hirshfeld_moment_muB": 0.85, "cell's_moment_muB": 1.0, "highest_filled_and_lowest_empty_level_at_the_sampled_k_points_from_the_vacuum_eV": {"r²SCAN+rVV10": [-4.63, -3.35], "HSE06+D3(BJ)": [-4.59, -3.0]}, "adatom's_rough_share_of_the_motion_along_the_path": 0.98, "atoms_around_the_adatom_A": "Ag 0.00 0.00 0.00; B 0.25 0.19 -2.73; N 0.25 -1.26 -2.74; N -1.00 0.91 -2.74; N 1.50 0.91 -2.74; B -1.00 -1.98 -2.73; B -2.25 0.19 -2.73; B 1.50 -1.98 -2.73; B -1.00 2.36 -2.73; N -2.25 -1.25 -2.73; B 2.75 0.19 -2.73; B 1.50 2.36 -2.73; N 2.75 -1.25 -2.72; N 0.25 3.07 -2.72"}}, "in_the_other_searches": {"rev-vdW-DF2": {"lowest site": {"place": "0.3 Å from the site above B", "nearest_neighbours_A": "1 B at 3.00, 1 N at 3.23, 1 N at 3.39", "size_of_the_adatom's_moment_muB": 0.86}, "saddle of the easiest hop": {"place": "0.3 Å from a bond's middle", "nearest_neighbours_A": "1 B at 2.99, 1 N at 3.02, 1 N at 3.37, 1 B at 3.41", "size_of_the_adatom's_moment_muB": 0.85}}, "PBEsol": {"lowest site": {"place": "0.2 Å from the site above B", "nearest_neighbours_A": "1 B at 2.66, 1 N at 3.00", "size_of_the_adatom's_moment_muB": 0.82}, "saddle of the easiest hop": {"place": "0.3 Å from the site above N", "nearest_neighbours_A": "1 N at 2.75, 1 B at 2.95, 1 B at 3.18, 1 B at 3.19", "size_of_the_adatom's_moment_muB": 0.83}}}, "clean_surface": {"band_edges_on_a_Γ_centred_3x3_mesh_from_the_vacuum_eV": {"r²SCAN+rVV10": [-6.04, -0.84], "HSE06+D3(BJ)": [-6.57, -0.9]}, "the_same_at_the_k_points_of_the_adatom's_runs,_which_can_miss_the_edges": {"r²SCAN+rVV10": [-6.23, -0.84], "HSE06+D3(BJ)": [-6.77, -0.9]}}, "free_atom": {"moment_muB": {"r²SCAN+rVV10": 1.0, "rev-vdW-DF2": 1.0, "PBEsol": 1.0, "HSE06+D3(BJ)": 1.0}}, "notes_on_the_results": {"doubts": ["The search in r²SCAN+rVV10 and rev-vdW-DF2 ended with a site or path that DFT hadn't converged and that might change a barrier.", "At the saddle of the hop the curvature along the estimated path is +0.39 eV/Å² in rev-vdW-DF2, so it may be a shallow dip beside a slightly higher saddle."]}, "run_times": ["r²SCAN+rVV10 scan of a sheet's lattice constant in our DFT code (2 atoms): 7 s on 8 vCPUs (AMD EPYC).", "r²SCAN+rVV10 relaxation of a clean slab in our DFT code (50 atoms): 38 s on 16 vCPUs (AMD EPYC).", "search for sites and paths on the learned potential PET-MAD-S v1.6.0 (51 atoms): 89 s on 8 vCPUs (AMD EPYC).", "r²SCAN+rVV10 single points that steer the search in our DFT code, 6 runs (51 atoms): 27 to 69 s each on 16 vCPUs (AMD EPYC, Intel Xeon, Intel Xeon Platinum 8488C).", "search for sites and paths on the learned potential PET-OMat-S v1.0.0, corrected to the DFT points so far, 17 runs (51 atoms): 83 to 319 s each on 8 vCPUs (AMD EPYC, Intel Xeon).", "r²SCAN+rVV10 points that settle a minimum, and its search for lower states, in our DFT code, 3 runs (51 atoms): 64 to 95 s each on 16 vCPUs (AMD EPYC).", "r²SCAN+rVV10 points that settle a saddle, and its search for lower states, in our DFT code, 3 runs (51 atoms): 263 to 346 s each on 16 vCPUs (AMD EPYC, Intel Xeon).", "r²SCAN+rVV10 single point of a clean slab, with the search for lower states, in our DFT code (50 atoms): 35 s on 16 vCPUs (AMD EPYC).", "r²SCAN+rVV10 states of a free atom in our DFT code (1 atoms): 31 s on 8 vCPUs (AMD EPYC).", "r²SCAN+rVV10 single point of a clean slab, for its band edges, in our DFT code (50 atoms): 6 s on one H200.", "r²SCAN+rVV10 single points for the adatom's vibrations in our DFT code, 2 runs (51 atoms): 89 to 124 s each on 16 vCPUs (AMD EPYC, AMD EPYC 9755).", "rev-vdW-DF2 scan of a sheet's lattice constant in our DFT code (2 atoms): 8 s on 8 vCPUs (AMD EPYC).", "rev-vdW-DF2 relaxation of a clean slab in our DFT code, 2 runs (50 atoms): 7 to 60 s each on 16 vCPUs (AMD EPYC).", "rev-vdW-DF2 single point of a clean slab, with the search for lower states, in our DFT code (50 atoms): 23 s on 16 vCPUs (AMD EPYC).", "rev-vdW-DF2 states of a free atom in our DFT code (1 atoms): 23 s on 8 vCPUs (AMD EPYC).", "rev-vdW-DF2 points that settle a minimum, and its search for lower states, in our DFT code, 11 runs (51 atoms): 55 to 500 s each on 16 vCPUs (AMD EPYC, Intel Xeon).", "rev-vdW-DF2 points that settle a saddle, and its search for lower states, in our DFT code, 7 runs (51 atoms): 97 to 620 s each on 16 vCPUs (AMD EPYC, Intel Xeon).", "rev-vdW-DF2 single points that steer the search in our DFT code, 2 runs (51 atoms): 16 to 33 s each on 16 vCPUs (AMD EPYC, AMD EPYC 9755).", "PBEsol scan of a sheet's lattice constant in our DFT code (2 atoms): 7 s on 8 vCPUs (AMD EPYC).", "PBEsol relaxation of a clean slab in our DFT code, 2 runs (50 atoms): 7 to 28 s each on 16 vCPUs (AMD EPYC).", "PBEsol single point of a clean slab, with the search for lower states, in our DFT code (50 atoms): 20 s on 16 vCPUs (AMD EPYC).", "PBEsol states of a free atom in our DFT code (1 atoms): 12 s on 8 vCPUs (AMD EPYC).", "PBEsol points that settle a minimum, and its search for lower states, in our DFT code, 3 runs (51 atoms): 42 to 140 s each on 16 vCPUs (AMD EPYC, Intel Xeon).", "PBEsol points that settle a saddle, and its search for lower states, in our DFT code, 2 runs (51 atoms): 67 to 129 s each on 16 vCPUs (AMD EPYC, Intel Xeon).", "PBEsol single points that steer the search in our DFT code (51 atoms): 15 s on 16 vCPUs (Intel Xeon 6975P-C).", "HSE06+D3(BJ) single point of a clean slab, with the search for lower states, in our DFT code (50 atoms): 27 s on one H200.", "HSE06+D3(BJ) states of a free atom in our DFT code (1 atoms): 24 s on 8 vCPUs (AMD EPYC).", "HSE06+D3(BJ) single point of a clean slab, for its band edges, in our DFT code (50 atoms): 14 s on one H200.", "HSE06+D3(BJ) single points, with the search for lower states, in our DFT code (51 atoms): 30 s on one H100."]}